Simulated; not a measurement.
{"formula": "PtSiSb", "space_group": "Pbca", "property": "point defect", "of": {"defect": "Ge on Sb's site"}, "method": {"name": "HSE06 supercell at one k-point, with the atoms held where r²SCAN left them after a search in PBEsol, and corrected for its size", "program": "VASP 6.6.1, with our DFT code for the band gap and the permittivities, and pydefect 0.10.1 for the correction", "known_error": "Only two deep acceptors' levels were checked, which were 0.06 and 0.13 eV deeper than measured."}, "notes": ["Charges from +1 to −1 were calculated, in a supercell of 96 atoms whose images lie 12.8 Å apart. There, at one mean-value k-point, away from Γ, VASP relaxed eight defect structures with PBEsol, and then, with r²SCAN, the best at each charge that the defect held. A relaxation stops, often at its first step in the second functional, once it is predicted to gain under 4 meV more in the first or 8 meV in the second, and that gain is counted. One that runs out of steps may have up to 50 meV left. The size correction (after Kumagai and Oba) uses a static permittivity of 27 to 30 by axis, from our DFT code's perturbation theory with r²SCAN. That functional gives this crystal a direct gap of only 0.39 eV, so the permittivity is a rough one, from a coarse k-mesh that avoids the points of high symmetry.", "This method can miss carriers that trap themselves on low-spin Co in its oxides, so it may miss one on Pt here, and a shallow level may in truth be deep.", "Only the nearest neighbours are listed, so longer bonds may be left out.", "A shallow level's depth isn't the hybrid's own, since the model takes its mass and permittivity from the study in r²SCAN."], "caution": "Some of these results are doubtful; see the notes after them.", "values": {"host_band_gap_eV": 0.38, "stable_charges": [0, -1], "transition_levels": [{"charges": "0/-1", "above_valence_band_eV": 0.0, "below_conduction_band_eV": 0.38, "kind": "shallow acceptor"}]}, "structure": {"cell": {"a": 6.358, "b": 6.375, "c": 11.552}, "sites": [["Pt", "8c", 0.0114, 0.1188, 0.1064], ["Si", "8c", 0.1449, 0.7344, 0.5739], ["Sb", "8c", 0.1161, 0.0066, 0.3271]], "relaxed_in": "r²SCAN", "starting_structure": "a measured one from the Crystallography Open Database"}, "ground_state": {"method": "r²SCAN", "program": "our DFT code", "energy_above_hull_meV_per_atom": 0, "magnetic_order": "none"}, "notes_on_the_results": {"notes": ["VASP then ran HSE06 on two of the defect's structures and on the perfect cell, with the atoms held. Those are the states that were stable in r²SCAN or might become so, and the hybrid hasn't tested any other charge. The valence-band top is the perfect cell's highest level, moved by r²SCAN's step from its k-point to the true top, and the gap of 0.4 eV is HSE06's by our DFT code. These values leave out spin–orbit coupling, which widens the ground state's gap by 0.02 eV.", "As the Fermi level rises through the gap, the defect's charge goes from 0 to −1. (0/−1) is shallow: no deeper state of its hole was found, and a hydrogen-like model with a calculated band mass of 0.22 free-electron masses binds it by under 0.01 eV. No positive state was found to be stable in the gap.", "Counting from the valence-band top, the study from r²SCAN's energies, in the same gap, has (0/−1) shallow, under 0.01 eV from the valence-band top by a hydrogen-like model.", "At a charge of −1, it has 1 Si at 2.47 Å and 3 Pt at 2.67 Å, where Sb had 1 Si at 2.61 Å and 3 Pt at 2.72 Å.", "In HSE06 some of the charge is in a band at a charge of 0, so that state is left out.", "These further numbers aren't settled. A state at a charge of 0 isn't counted, since some of the charge is in a band. If it is counted, then by HSE06's own states, at 0 and −1, (0/−1) lies 0.07 eV inside the valence band. The energy of so spread a hole depends on the cell. At its one k-point, the perfect crystal's highest filled level lies 0.22 eV below the valence-band top, and the hole gains up to 0.07 eV by exchange with itself.", "The remaining notes are on the crystal's structure and ground state.", "The ground state's band edges weren't searched for again with spin–orbit coupling, so its gap with that may be too wide.", "Without spin–orbit coupling, a narrow gap in r²SCAN of a compound of Sb, Te, Hg or Tl can be too wide as well as too narrow."]}, "run_times": {"this_property": ["Our DFT code, r²SCAN single point (24 atoms, 18 k-points): 10 s on 4 vCPUs (AMD EPYC).", "Our DFT code, HSE06 single point with band energies, 3 runs (24 atoms, 54 k-points): from 5.7 min (bands at 14 k-points) to 9.5 min (bands at 15 k-points) on 32 vCPUs (AMD EPYC), summing to 22 min.", "Our DFT code, r²SCAN single point with band energies (24 atoms, 75 k-points, bands at 4 k-points): 38 s on 4 vCPUs (AMD EPYC).", "Our DFT code, r²SCAN DFPT permittivity and Born charges with their ground state (24 atoms, 18 k-points): 25 min on 4 vCPUs (AMD EPYC).", "Our DFT code, r²SCAN DFPT Γ-point phonons with their ground state (24 atoms, 18 k-points): 31 min on 16 vCPUs (AMD EPYC).", "pydefect, finite-size charge corrections, 8 runs: 2 to 3 s each on 4 vCPUs, summing to 17 s.", "Its runs, timed or not, include those on the perfect crystal, and the semilocal search for the defect's structures."]}}